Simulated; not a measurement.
{"formula": "HgCd2SeS2", "space_group": "Cmc2_1", "property": "point defect", "of": {"defect": "La on Hg's site"}, "method": {"name": "HSE06 supercell at one k-point, with the atoms held where r²SCAN+rVV10 left them after a search in PBEsol, and corrected for its size", "program": "VASP 6.6.1, with our DFT code for the band gap and the permittivities, and pydefect 0.10.1 for the correction"}, "notes": ["Charges from +1 to −1 were calculated, in a supercell of 48 atoms whose images lie 10.0 Å apart. There, at one mean-value k-point, away from Γ, VASP relaxed eleven defect structures with PBEsol, and then, with r²SCAN+rVV10, the best at each charge that the defect held. A relaxation stops, often at its first step in the second functional, once it is predicted to gain under 4 meV more in the first or 8 meV in the second, and that gain is counted. One that runs out of steps may have up to 50 meV left. The size correction (after Kumagai and Oba) uses a static permittivity of 11.2 to 13.3 by axis.", "Only the nearest neighbours are listed, so longer bonds may be left out.", "A shallow level's depth isn't the hybrid's own, since the model takes its mass and permittivity from the study in r²SCAN.", "The remaining notes are on the crystal's structure and ground state.", "Without spin–orbit coupling, a narrow gap in r²SCAN+rVV10 of a compound of Sb, Te, Hg or Tl can be too wide as well as too narrow."], "caution": "Some of these results are doubtful; see the notes after them.", "structure": {"cell": {"a": 12.623, "b": 7.278, "c": 6.87}, "sites": [["Hg", "4a", 0, 0.1774, 0], ["Cd", "8b", 0.1722, 0.3383, 0.4831], ["Se", "4a", 0, 0.1718, 0.6115], ["S", "8b", 0.1696, 0.3363, 0.114]], "relaxed_in": "r²SCAN+rVV10", "starting_structure": "a calculated one from the Alexandria database"}, "values": {"host_band_gap_eV": 1.39, "stable_charges": [1, 0], "transition_levels": [{"charges": "+1/0", "above_valence_band_eV": 1.38, "below_conduction_band_eV": 0.01, "kind": "shallow donor"}]}, "ground_state": {"method": "r²SCAN+rVV10", "program": "our DFT code", "energy_above_hull_meV_per_atom": 29, "magnetic_order": "none"}, "notes_on_the_results": {"notes": ["VASP then ran HSE06 on two of the defect's structures and on the perfect cell, with the atoms held. Those are the states that were stable in r²SCAN or might become so, with any other spin that lay lowest in PBEsol but that neither of the two could hold, and the hybrid hasn't tested any other charge. The valence-band top is the perfect cell's highest level, moved by r²SCAN's step from its k-point to the true top, and the gap of 1.4 eV is HSE06's by our DFT code. These values leave out spin–orbit coupling, which narrows the ground state's gap by 0.03 eV.", "As the Fermi level rises through the gap, the defect's charge goes from +1 to 0. (+1/0) is shallow: no deeper state of its electron was found, and a hydrogen-like model with a calculated band mass of 0.11 free-electron masses binds it by roughly 0.011 eV. No negative state was found to be stable in the gap.", "Counting from the valence-band top, the study from r²SCAN+rVV10's energies, in the same gap, has (+1/0) shallow, about 0.011 eV from the conduction-band bottom by a hydrogen-like model.", "At a charge of +1, it has 2 S at 2.72 Å and 3 Se at 2.85 to 3.26 Å, where Hg had 2 S at 2.56 Å and 2 Se at 2.66 Å, and lies 0.7 Å off the site.", "In HSE06 some of the charge is in a band at a charge of 0, so that state is left out.", "Where La has a partly filled d or f shell, its levels are less sure, since its structures and spins come from semilocal functionals, and a hybrid too can misplace such a shell. At a charge of −1 the extra electrons spread widely from each of the search's usual starting structures that settled in PBEsol, whose conduction band lies too low. So four distorted starting structures were relaxed again at a k-point where that band lies 0.90 eV higher. The lowest structure that kept those electrons localised was relaxed in r²SCAN+rVV10 at the usual k-point, and kept them there too.", "These further numbers aren't settled. A state at a charge of 0 isn't counted, since some of the charge is in a band. If it is counted, then by HSE06's own states, at +1 and 0, (+1/0) lies 0.81 eV inside the conduction band. The energy of so spread an electron depends on the cell. At its one k-point, the perfect crystal's lowest empty level lies 1.07 eV above the conduction-band bottom, and the electron gains up to 0.10 eV by exchange with itself."], "on_the_method": {"known_error": "Twenty donors' levels were 0.13 eV from measured ones on average, but the eight deeper than 0.1 eV were 0.3 off and the worst 1.2."}}, "run_times": {"this_property": ["Our DFT code, r²SCAN single point, 2 runs (12 atoms): 14 s (36 k-points) and 27 s (120 k-points) on 4 vCPUs (AMD EPYC).", "Our DFT code, r²SCAN single point with band energies (12 atoms, 72 k-points, bands at 84 k-points): 18 s on 16 vCPUs (AMD EPYC).", "Our DFT code, r²SCAN single point with band energies (12 atoms, 72 k-points, bands at 4 k-points): 24 s on 4 vCPUs (AMD EPYC).", "Our DFT code, HSE06 single point (12 atoms, 60 k-points): 1.8 min on 16 vCPUs (AMD EPYC).", "Our DFT code, r²SCAN single point with band energies (12 atoms, 64 k-points, bands at 4 k-points): 17 s on 4 vCPUs (AMD EPYC).", "Our DFT code, r²SCAN DFPT Γ-point phonons, permittivity and Born charges with their ground state (12 atoms, 72 k-points, further k-points of its own for the field's response): 1.8 min on 16 vCPUs (AMD EPYC).", "pydefect, finite-size charge corrections, 12 runs: 2 to 3 s each on 4 vCPUs, summing to 25 s.", "Its runs, timed or not, include those on the perfect crystal, and the semilocal search for the defect's structures."]}}